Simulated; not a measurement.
{"formula": "C6H11Cl3O2", "space_group": "P2_1", "property": "refractive index and optical absorption", "method": {"name": "r²SCAN+rVV10 by independent particles, moved to HSE06's gap, without excitons, local fields, phonons or spin–orbit coupling", "program": "dft", "known_error": "In our tests on three crystals of molecules or rare-gas atoms the refractive index was 6 to 9% too high, partly because their relaxed cells are denser than the measured ones."}, "notes": ["The onsets rest on HSE06's gap, which is too narrow in such crystals, and leave out excitons, which lower a real edge and so take back much of that error, or reverse it. In our two tests, that gap lay 0.3 and 0.4 eV above the measured edge of absorption.", "Coordinates of k are in the reciprocal axes of the conventional cell.", "The remaining notes are on the crystal's structure and ground state.", "Another structure of this formula, in space group P2_1/c, lies 6 meV per atom below the crystal.", "In a crystal of molecules, the gap in r²SCAN+rVV10 was typically 35 to 45% narrower than by G₀W₀ in our tests."], "structure": {"cell": {"a": 7.838, "b": 5.932, "c": 9.532, "beta": 96.85}, "sites": [["C", "2a", 0.0432, 0, 0.1983], ["C", "2a", 0.0637, 0.626, 0.704], ["C", "2a", 0.1702, 0.8349, 0.2762], ["C", "2a", 0.189, 0.8002, 0.7776], ["C", "2a", 0.2964, 0.9094, 0.6728], ["C", "2a", 0.4285, 0.7586, 0.6175], ["H", "2a", 0.0412, 0.7261, 0.4324], ["H", "2a", 0.0848, 0.3779, 0.3726], ["H", "2a", 0.0409, 0.4126, 0.8831], ["H", "2a", 0.1163, 0.9302, 0.8252], ["H", "2a", 0.1375, 0.4972, 0.655], ["H", "2a", 0.2074, 0.9771, 0.5865], ["H", "2a", 0.2397, 0.749, 0.1997], ["H", "2a", 0.2627, 0.9262, 0.3504], ["H", "2a", 0.3645, 0.6135, 0.5637], ["H", "2a", 0.4786, 0.1987, 0.2966], ["H", "2a", 0.496, 0.8485, 0.5412], ["O", "2a", 0.0443, 0.2333, 0.4074], ["O", "2a", 0.083, 0.6668, 0.3466], ["Cl", "2a", 0.1687, 0.1958, 0.1077], ["Cl", "2a", 0.3243, 0.6735, 0.9216], ["Cl", "2a", 0.3987, 0.1587, 0.7535]], "relaxed_in": "r²SCAN+rVV10", "starting_structure": "a measured one from the Crystallography Open Database"}, "values": {"refractive_index_at_long_wavelengths": 1.64, "electronic_permittivity": 2.69, "refractive_index_at_589_nm": 1.65, "refractive_index_at_589_nm_by_polarisation": {"at 12° from a": 1.63, "at 19° from c": 1.66, "along b": 1.67}, "birefringence_at_long_wavelengths": 0.034, "birefringence_at_589_nm": 0.035, "abbe_number": 63, "onset_of_direct_absorption_at_1_per_μm_eV": 7.17, "onset_above_band_gap_eV": 0.01, "onset_of_direct_absorption_at_10_per_μm_eV": 7.59, "direct_absorption_at_589_nm_per_μm": 0, "efficiency_of_an_ideal_solar_cell_0.5_μm_thick_by_direct_absorption_percent": 0.0}, "ground_state": {"method": "r²SCAN+rVV10", "program": "dft", "energy_above_hull_meV_per_atom": 160, "magnetic_order": "none"}, "notes_on_the_results": {"notes": ["Every transition is moved up by 1.18 eV, which makes the least direct gap 7.16 eV, as in HSE06. That is also its band gap.", "The transition across r²SCAN+rVV10's least direct gap, at the zone-boundary point k = (0.5, 0, 0), is weak: its Kane energy 2|p|²/m is 0.17 eV, as a mean over polarisations. The first transition at that point whose mean Kane energy is 1 eV or more lies 1.60 eV higher.", "Some polarisation reaches 1 per μm at 7.16 eV, and at 7.25 eV all of them do, a spread of 0.08 eV.", "Up to 14 eV, the mean ε₂, smoothed, has peaks of 4.0 at 10.8 eV and 3.8 at 12.1 eV.", "The remaining notes are on the crystal's structure and ground state.", "Its volume ends 7% smaller than in the measured structure from which it began. The calculation leaves out thermal and zero-point expansion."]}, "run_times": {"this_property": ["HSE06 single point with band energies (44 atoms, 18 k-points, bands at 2 k-points): 2.8 min on 16 vCPUs (AMD EPYC).", "r²SCAN+rVV10 single point with independent-particle optics, 2 runs (44 atoms, 48 k-points): 36 s (1 k-point for the optics, 77 empty bands) and 6.2 min (113 empty bands) on 16 vCPUs.", "Together these used 2.6 vCPU-hours."]}}